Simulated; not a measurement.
{"formula": "Li5Ni3Mn2O10", "space_group": "P-1", "property": "Bader charges", "method": {"name": "r²SCAN+U (U = 2.4 eV on Ni and 1.7 eV on Mn), with Bader's analysis of the density", "program": "our DFT code", "known_error": "In our tests on over 100 crystals, our DFT code's and VASP's mean charges of an element differed by 0.01 e in the median, and by about 0.3 e at most, in perchlorates, where our DFT code's match a calculation with all the electrons."}, "notes": ["Sites are numbered by element in the order of the structure's list, and are given only where an element's atoms differ by 0.05 e or more.", "A Bader charge is not an oxidation state: in a salt it's usually smaller, and in an alloy it also counts how the atoms share the space.", "Our own script averages the atoms' charges, and gives any maximum of the density on a bond between two like atoms of a non-metal or metalloid to those atoms.", "The remaining notes are on the crystal's structure and ground state.", "In our tests on oxides, the gap in r²SCAN with a U missed measured ones by 0.5 eV on average, and was about as often too wide as too narrow.", "r²SCAN+U can choose the wrong magnetic order, or give one to a crystal that really has none."], "structure": {"cell": {"a": 5.008, "b": 5.02, "c": 7.561, "alpha": 109, "beta": 101.34, "gamma": 100.74}, "sites": [["Li", "1a", 0, 0, 0], ["Li", "2i", 0.1074, 0.2122, 0.7155], ["Li", "2i", 0.2834, 0.5941, 0.0959], ["Ni", "1f", 0.5, 0, 0.5], ["Ni", "2i", 0.1951, 0.3937, 0.3964], ["Mn", "2i", 0.3996, 0.8002, 0.8055], ["O", "2i", 0.0712, 0.6142, 0.8428], ["O", "2i", 0.1793, 0.8089, 0.5664], ["O", "2i", 0.2803, 0.0102, 0.2651], ["O", "2i", 0.3686, 0.1759, 0.9586], ["O", "2i", 0.4498, 0.4262, 0.6581]], "relaxed_in": "r²SCAN+U (U = 2.4 eV on Ni and 1.7 eV on Mn)", "starting_structure": "a calculated one from the Materials Project"}, "values": {"mean_charges_e": {"Li": 0.9, "Ni": 1.34, "Mn": 1.98, "O": -1.25}, "charges_of_unlike_sites_e": {"Ni1": 1.41, "Ni2": 1.31, "O1": -1.3, "O2": -1.21, "O3": -1.23, "O4": -1.24, "O5": -1.27}, "mean_basin_volumes_Å3": {"Li": 2.8, "Ni": 8.0, "Mn": 6.6, "O": 11.8}}, "ground_state": {"method": "r²SCAN+U", "program": "our DFT code", "energy_above_hull_meV_per_atom": 20, "magnetic_order": "antiferromagnetic"}, "run_times": {"this_property": ["Our DFT code, r²SCAN+U single point with Bader charges (40 atoms, 150 k-points, spin-polarised): 4.2 min on 16 vCPUs (Intel Xeon)."]}}